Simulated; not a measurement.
{"formula": "DyFe6Ga6", "space_group": "Immm", "property": "Bader charges", "method": {"name": "r²SCAN, with Bader's analysis of the density", "program": "our DFT code", "known_error": "In our tests on ten compounds of lanthanides with 4f in the core, our DFT code's charge on the lanthanide was 0.03 to 0.08 e higher than VASP's, and no other element's differed by more."}, "notes": ["Sites are numbered by element in the order of the structure's list, and are given only where an element's atoms differ by 0.05 e or more.", "A Bader charge is not an oxidation state: in a salt it's usually smaller, and in an alloy it also counts how the atoms share the space.", "Our own script averages the atoms' charges, and gives any maximum of the density on a bond between two like atoms of a non-metal or metalloid to those atoms.", "Electrons between the atoms, as in an electride, count as an atom's unless the density has a maximum there.", "The remaining notes are on the crystal's structure and ground state.", "Dy is calculated as trivalent, with its 4f electrons held in the core, so their moment and levels are left out. Its PAW file is pslibrary's, regenerated with an added f projector that was set by agreement with VASP.", "r²SCAN can give a metal moments that are too large, or that the real one lacks, and can choose the wrong order."], "structure": {"cell": {"a": 5.006, "b": 8.55, "c": 8.612}, "sites": [["Dy", "2a", 0, 0, 0], ["Fe", "4h", 0, 0.2579, 0.5], ["Fe", "8k", 0.25, 0.25, 0.25], ["Ga", "4g", 0, 0.3335, 0], ["Ga", "4i", 0, 0, 0.3456], ["Ga", "4j", 0.5, 0, 0.1878]], "relaxed_in": "r²SCAN", "starting_structure": "a calculated one from the Materials Project"}, "values": {"mean_charges_e": {"Dy": 1.5, "Fe": -0.09, "Ga": -0.16}, "charges_of_unlike_sites_e": {"Ga1": -0.15, "Ga2": -0.08, "Ga3": -0.25}, "mean_basin_volumes_Å3": {"Dy": 15.4, "Fe": 12.7, "Ga": 15.4}}, "ground_state": {"method": "r²SCAN", "program": "our DFT code", "energy_above_hull_meV_per_atom": 0, "magnetic_order_without_4f_moments": "ferromagnetic"}, "run_times": {"this_property": ["Our DFT code, r²SCAN single point with Bader charges (13 atoms, 576 k-points, spin-polarised): 54 s on 16 vCPUs (AMD EPYC)."]}}